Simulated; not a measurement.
{"formula": "La2Ga3Si", "space_group": "Fmmm", "property": "relaxed structure and formation energy", "method": {"name": "r²SCAN", "program": "dft", "known_error": "On alloys and other crystals with few anions or none in our tests, it missed measured formation enthalpies by 0.05 eV per atom and volumes by 1.5% on average. Its competing phases and elements may have used any of our builds. Put on one zero, their energies agreed within 0.13 meV per atom in nine of ten, but about one magnetic run in fifty ended in another state."}, "notes": ["A learned potential took the relaxation's first steps, and DFT finished it. No distortion of lower symmetry was looked for, except any that an order of spins or orbitals brings, so the crystal may be unstable against one.", "The hull is built from a list of measured and predicted phases of these elements, in the same method. Most of those were relaxed by a learned potential and then loosely by DFT, which in a few left the potential's cell as it was.", "The states at the Fermi level are averaged over about 0.1 eV.", "A label such as La1 counts that element's sites, in the structure's order.", "The formation energy is relative to double hcp La, α-Ga and diamond Si."], "values": {"formation_energy_eV_per_atom": -0.834, "energy_above_hull_meV_per_atom": 0, "cohesive_energy_eV_per_atom": 4.34, "band_gap_eV": 0.0, "states_at_fermi_level_per_eV_per_atom": 0.37, "unenhanced_sommerfeld_coefficient_mJ_per_K2_per_mol_of_atoms": 0.87, "density_g_per_cm3": 6.16, "volume_Å3_per_atom": 23.15, "magnetic_order": "none", "dimensions_of_bonding": 3, "is_polar": false, "nearest_neighbours_Å": {"Ga–Si": 2.42, "La–Ga": 3.3}, "neighbours": {"La1": "8 Ga at 3.31 Å and 4 Si at 3.32 Å", "La2": "10 Ga (4 at 3.30, 4 at 3.34 and 2 at 3.35 Å) and 2 Si at 3.30 Å", "Ga1": "1 Si at 2.42 Å, 2 Ga at 2.45 Å and 6 La (4 at 3.31 and 2 at 3.35 Å)", "Ga2": "1 Si at 2.43 Å, 2 Ga at 2.45 and 2.46 Å and 6 La (2 at 3.30, 2 at 3.31 and 2 at 3.34 Å)", "Si": "3 Ga (1 at 2.42 and 2 at 2.43 Å) and 6 La (2 at 3.30 and 4 at 3.32 Å)"}, "lowest_mixture_of_other_formulas": [{"formula": "La3Ga4Si2", "space_group": "C2/m", "share_of_atoms": 0.75, "formation_energy_eV_per_atom": -0.827, "structure_is_from": "Alexandria"}, {"formula": "LaGa2", "space_group": "P6/mmm", "share_of_atoms": 0.25, "formation_energy_eV_per_atom": -0.819, "structure_is_from": "the Materials Project"}], "energy_above_that_mixture_meV_per_atom": -10}, "structure": {"cell": {"a": 8.439, "b": 9.001, "c": 14.631}, "sites": [["La", "8f", 0.25, 0.25, 0.25], ["La", "8h", 0, 0.2473, 0], ["Ga", "8i", 0, 0, 0.3324], ["Ga", "16n", 0.2489, 0, 0.084], ["Si", "8i", 0, 0, 0.167]], "relaxed_in": "r²SCAN", "before_relaxation": {"source": "a calculated one from the Alexandria database", "space_group": "Fmmm", "cell": {"a": 8.517, "b": 8.89, "c": 14.733}, "sites": [["La", "8f", 0.25, 0.25, 0.25], ["La", "8h", 0, 0.2468, 0], ["Ga", "8i", 0, 0, 0.3322], ["Ga", "16n", 0.2488, 0, 0.0842], ["Si", "8i", 0, 0, 0.1668]]}}, "notes_on_the_results": {"notes": ["Another structure of this formula, one from Alexandria in space group Pmm2, lies 5 meV per atom above the crystal, which counts as a tie, and has nearly the same volume.", "No lower state came from starting with parallel spins."]}, "run_times": {"relaxation_and_ground_state": ["The learned potential PET-MAD, first guess at the structure, which DFT may not use (12 atoms): 11 s on 4 vCPUs (AMD EPYC).", "r²SCAN single point, 4 runs (12 atoms): from 15 s (128 k-points, light settings) to 35 s (128 k-points, spin-polarised, light settings) on 4 vCPUs (Intel Xeon), summing to 1.8 min.", "r²SCAN single point (12 atoms, 360 k-points): 8 s on 16 vCPUs (AMD EPYC).", "r²SCAN relaxation (12 atoms, 147 k-points, 4 steps): 17 s on 16 vCPUs (Intel Xeon).", "r²SCAN single point with band energies (12 atoms, 189 k-points, bands at 160 k-points): 16 s on 16 vCPUs (Intel Xeon).", "Together these used 19 vCPU-minutes."]}}